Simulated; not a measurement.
{"formula": "C12H14AgN7O3", "space_group": "C2/c", "property": "effective masses", "method": {"name": "r²SCAN+rVV10 without spin–orbit coupling or phonons, as the bare bands' conductivity masses, averaged over each edge's carriers at 300 K", "program": "The DFT code and BoltzTraP2 26.3.1"}, "notes": ["A carrier's mass is the harmonic mean over directions.", "The distance to the next band is the least at one k-point, among the states within 0.1 eV of the edge.", "A density-of-states mass gives the effective density of states at 300 K, and can lie under the conductivity mass where a band isn't parabolic.", "Coordinates of k are in the reciprocal axes of the conventional cell.", "The remaining notes are on the crystal's structure and ground state.", "r²SCAN+rVV10 puts Cu's and Ag's filled d levels too high, so such a compound's gap is typically 0.6 to 1.1 eV too narrow, and can close."], "caution": "Some of these results are doubtful; see the notes after them.", "values": {"electron_mass_mₑ": 17, "electron_masses_by_direction_mₑ": {"at 8° from a": 12, "at 8° from the normal to the ab plane": 16, "along b": 37}, "electron_density_of_states_mass_mₑ": 13, "effective_density_of_conduction_states_at_300_K_per_cm3": 1.2e+21, "conduction_bottom_at": "zone-boundary point k = (0.5, 0.5, −0.5)", "distance_to_the_next_conduction_band_eV": 0.0, "hole_mass_mₑ": 1.8, "hole_masses_by_direction_mₑ": {"at 8° from [101]": 1.4, "along b": 1.7, "at 16° from [10−1]": 2.6}, "hole_density_of_states_mass_mₑ": 1.7, "effective_density_of_valence_states_at_300_K_per_cm3": 5.5e+19, "valence_top_at": "zone-boundary point k = (1, 0, 0)", "distance_to_the_next_valence_band_eV": 0.2}, "structure": {"cell": {"a": 12.222, "b": 10.738, "c": 10.749, "beta": 108.69}, "sites": [["Ag", "4e", 0, 0.2023, 0.25], ["C", "8f", 0.0923, 0.2268, 0.0132], ["C", "8f", 0.1295, 0.0335, 0.1097], ["C", "8f", 0.1352, 0.1854, 0.9157], ["C", "8f", 0.1698, 0.0081, 0.5077], ["C", "8f", 0.2019, 0.2175, 0.6019], ["C", "8f", 0.2005, 0.3495, 0.5518], ["O", "4e", 0, 0.6049, 0.25], ["O", "8f", 0.0699, 0.4296, 0.208], ["N", "4e", 0, 0.489, 0.25], ["N", "8f", 0.0904, 0.1493, 0.1103], ["N", "8f", 0.1734, 0.0703, 0.9119], ["N", "8f", 0.204, 0.1288, 0.5], ["H", "8f", 0.0629, 0.3214, 0.0163], ["H", "8f", 0.1324, 0.024, 0.6935], ["H", "8f", 0.1383, 0.2491, 0.8386], ["H", "8f", 0.1228, 0.2046, 0.6266], ["H", "8f", 0.1186, 0.3656, 0.4723], ["H", "8f", 0.2052, 0.4155, 0.6301], ["H", "8f", 0.2238, 0.2976, 0.3094]], "relaxed_in": "r²SCAN+rVV10", "starting_structure": "a measured one from the Crystallography Open Database"}, "ground_state": {"method": "r²SCAN+rVV10", "program": "dft", "energy_above_hull_meV_per_atom": 342, "magnetic_order": "none"}, "notes_on_the_results": {"on_the_method": {"known_error": "We have no test on bands as narrow as its electrons', whose masses depend strongly on the functional, and whose real carriers often hop as small polarons, while in our tests the holes' masses of nine semiconductors were 13% off HSE06's."}}, "run_times": {"this_property": ["r²SCAN+rVV10 single point with band energies, 6 runs (74 atoms, 18 k-points): from 10 s (bands at 12 k-points) to 75 s (bands at 320 k-points) on 16 vCPUs (AMD EPYC), summing to 4.3 min.", "BoltzTraP2, band interpolation and Boltzmann transport (74 atoms, 7 bands, 310 irreducible k-points): 8 s on 4 vCPUs (AMD EPYC).", "Together these used 70 vCPU-minutes."]}}